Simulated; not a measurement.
{"formula": "CsCuZrSeS2", "space_group": "Cmcm", "property": "effective masses", "method": {"name": "r²SCAN+rVV10 without spin–orbit coupling or phonons, as the bare bands' conductivity masses, averaged over each edge's carriers at 300 K", "program": "The DFT code and BoltzTraP2 26.3.1"}, "notes": ["A carrier's mass is the harmonic mean over directions.", "The distance to the next band is the least at one k-point, among the states within 0.1 eV of the edge.", "The remaining notes are on the crystal's structure and ground state.", "r²SCAN+rVV10 puts Cu's and Ag's filled d levels too high, so such a compound's gap is typically 0.6 to 1.1 eV too narrow, and can close."], "caution": "Some of these results are doubtful; see the notes after them.", "values": {"electron_mass_mₑ": 0.87, "electron_masses_by_direction_mₑ": {"along a": 0.31, "along c": 9.0, "along b": 12}, "electron_density_of_states_mass_mₑ": 2.4, "effective_density_of_conduction_states_at_300_K_per_cm3": 9.2e+19, "conduction_bottom_at": "Γ", "distance_to_the_next_conduction_band_eV": 0.0, "hole_mass_mₑ": 0.54, "hole_masses_by_direction_mₑ": {"along a": 0.26, "along c": 0.62, "along b": 21}, "hole_density_of_states_mass_mₑ": 1.1, "effective_density_of_valence_states_at_300_K_per_cm3": 2.9e+19, "valence_top_at": "Γ", "distance_to_the_next_valence_band_eV": 0.31}, "structure": {"cell": {"a": 3.8, "b": 15.646, "c": 10.04}, "sites": [["Cs", "4c", 0, 0.248, 0.25], ["Cu", "4c", 0, 0.5338, 0.25], ["Zr", "4a", 0, 0, 0], ["Se", "4c", 0, 0.9359, 0.25], ["S", "8f", 0, 0.3922, 0.5552]], "relaxed_in": "r²SCAN+rVV10", "starting_structure": "a calculated one from the Open Quantum Materials Database"}, "ground_state": {"method": "r²SCAN+rVV10", "program": "dft", "energy_above_hull_meV_per_atom": 15, "magnetic_order": "none"}, "notes_on_the_results": {"notes": ["The gap of these bands, 0.64 eV, is well under HSE06's with spin–orbit coupling, 1.19, so a light band's mass is probably too light."], "on_the_method": {"known_error": "These bands' gap is far from HSE06's, which our tests don't cover, and a light band's mass can then be off by a factor of two or more."}}, "run_times": {"this_property": ["r²SCAN+rVV10 single point with band energies, 6 runs (12 atoms, 80 k-points): from 12 s (bands at 48 k-points) to 73 s (bands at 320 k-points) on 16 vCPUs (Intel Xeon), summing to 2.7 min.", "BoltzTraP2, band interpolation and Boltzmann transport (12 atoms, 4 bands, 642 irreducible k-points): 16 s on 4 vCPUs (AMD EPYC).", "Together these used 44 vCPU-minutes."]}}